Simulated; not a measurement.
{"formula": "CuCoSnS4", "space_group": "Imma", "property": "refractive index and optical absorption", "method": {"name": "r²SCAN by independent particles, moved to HSE06's gap, without excitons, local fields, phonons or spin–orbit coupling", "program": "dft", "known_error": "In our tests on 54 crystals with direct gaps over 1.2 eV, it missed the refractive index measured below the gap by 3% on average, while Abbe numbers were about a quarter too high, and absorption near the edge was often only half the measured."}, "notes": ["The onsets share the error of HSE06's gap. In our tests on eight compounds of Cr, Fe, Co or Ni without moments, HSE06's gap was always wider than the measured one, by 0.5 to 2.3 eV, about as much as it lay above plain r²SCAN's.", "The remaining notes are on the crystal's structure and ground state.", "r²SCAN puts Cu's and Ag's filled d levels too high, so such a compound's gap is typically 0.6 to 1.1 eV too narrow, and can close."], "caution": "Some of these results are doubtful; see the notes after them.", "values": {"refractive_index_at_long_wavelengths": 3.32, "electronic_permittivity": 11.0, "refractive_index_at_589_nm": 4.06, "refractive_index_at_589_nm_by_polarisation": {"along a": 3.87, "along b": 4.07, "along c": 4.26}, "birefringence_at_long_wavelengths": 0.02, "birefringence_at_589_nm": 0.392, "abbe_number": null, "onset_of_direct_absorption_at_1_per_μm_eV": 1.5, "onset_above_band_gap_eV": 0.1, "onset_of_direct_absorption_at_10_per_μm_eV": 1.74, "direct_absorption_at_589_nm_per_μm": 27, "efficiency_of_an_ideal_solar_cell_0.5_μm_thick_by_direct_absorption_percent": 29.7}, "structure": {"cell": {"a": 7.002, "b": 7.135, "c": 9.988}, "sites": [["Cu", "4e", 0, 0.25, 0.6321], ["Co", "4c", 0.25, 0.25, 0.25], ["Sn", "4a", 0, 0, 0], ["S", "8h", 0, 0.0318, 0.2519], ["S", "8i", 0.2454, 0.25, 0.4804]], "relaxed_in": "r²SCAN", "starting_structure": "a calculated one from the Alexandria database"}, "ground_state": {"method": "r²SCAN", "program": "dft", "energy_above_hull_meV_per_atom": 3, "magnetic_order": "none"}, "notes_on_the_results": {"notes": ["Every transition is moved up by 0.54 eV, which makes the least direct gap 1.39 eV, as in HSE06. That is also its band gap.", "The transition across r²SCAN's least direct gap, at Γ, is forbidden or nearly so: its Kane energy 2|p|²/m is under 0.01 eV. The first transition at that point whose mean Kane energy is 1 eV or more lies 0.55 eV higher.", "Some polarisation reaches 1 per μm at 1.46 eV, and at 1.55 eV all of them do, a spread of 0.10 eV. By axis, it is first reached at 1.55 eV along a, 1.46 eV along b and 1.55 eV along c.", "Up to 8 eV, the mean ε₂, smoothed, has peaks of 12 at 2.4 eV, 7.7 at 4.5 eV and 9.0 at 5.6 eV.", "Light of 589 nm lies above the direct gap, so the index there is the real part of a complex one, which we haven't tested and which can change fast with the wavelength. The mean index doesn't rise from 656 nm to 486, where it is 4.23 and 3.22, so it has no Abbe number.", "Sunlight (AM1.5G) offers 33.1 mA/cm² above the band gap of 1.39 eV, of which a film 500 nm thick on a mirror, with no reflection at its front, absorbs 29.4. With only the radiative loss of a perfect absorber with that gap, a film's efficiency would be 29.7%.", "If this gap lies between the filled and the empty d levels of Co, HSE06 may overstate it, since in pyrite it sets such levels over 1 eV farther apart than GW does (Zhang and Jiang, 2021, Front. Chem. 9, 747972). The onsets would then be too high, and the index too low."]}, "run_times": {"this_property": ["HSE06 single point with band energies (14 atoms, 4×4×4 k-mesh, bands at 4 k-points): 49 s on 16 vCPUs (AMD EPYC).", "r²SCAN single point with independent-particle optics, 2 runs (14 atoms, 5×5×5 k-mesh): 23 s (1 k-point for the optics, 30 empty bands) and 12 min (60 empty bands) on 4 vCPUs (AMD EPYC).", "Together these used 61 vCPU-minutes."]}}